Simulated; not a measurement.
{"formula": "Mn3(PO4)2", "space_group": "P2_1/c", "property": "band gap and magnetic moments under pressure", "method": {"name": "r²SCAN+U (U = 1.7 eV on Mn), from cells of slightly less and more volume with the shape and atoms relaxed, at 0 K", "program": "dft", "known_error": "In our tests of r²SCAN on nine mostly stiff crystals without moments, the gap's dE/d ln V was on average 1.0 eV from the measured one and its dE/dP 7 meV per GPa, though a soft crystal's error per GPa can be many times that, and those tests say nothing of a magnet's slopes."}, "notes": ["The remaining notes are on the crystal's structure and ground state.", "A crystal with this formula and space group has been made, but this one began from another, predicted structure, and needn't have the same arrangement of atoms.", "In our tests on oxides of divalent Mn or Ni, the gap in r²SCAN with a U was mostly too narrow, by up to 1.8 eV.", "r²SCAN+U can choose the wrong magnetic order, or give one to a crystal that really has none."], "caution": "Some of these results are doubtful; see the notes after them.", "values": {"gap_slope_with_pressure_meV_per_GPa": 7.0, "gap_slope_with_log_volume_eV": -0.44, "least_direct_gap_slope_with_log_volume_eV": -0.38, "log_moment_slope_with_log_volume": 0.02, "hydrostatic_bulk_modulus_GPa": 62.6}, "structure": {"cell": {"a": 5.216, "b": 8.692, "c": 9.117, "beta": 121.88}, "sites": [["Mn", "2a", 0, 0, 0], ["Mn", "4e", 0.0359, 0.1429, 0.6204], ["P", "4e", 0.3299, 0.6938, 0.2987], ["O", "4e", 0.1797, 0.5819, 0.1437], ["O", "4e", 0.1905, 0.6435, 0.7399], ["O", "4e", 0.2595, 0.6448, 0.4359], ["O", "4e", 0.3288, 0.1938, 0.1272]], "relaxed_in": "r²SCAN+U (U = 1.7 eV on Mn)", "starting_structure": "a calculated one from the Materials Project"}, "ground_state": {"method": "r²SCAN+U", "program": "dft", "energy_above_hull_meV_per_atom": 9, "band_gap_eV": 3.54, "magnetic_order": "antiferromagnetic"}, "notes_on_the_results": {"notes": ["With 2% less and more volume (steps of 0.02 in ln V), and the shape and atoms relaxed, in the same magnetic order, the pressure changes by +1.26 and −1.24 GPa, which is a bulk modulus of 62.6 GPa. Each 1% of volume changes a by 0.04%, b by 0.24% and c by 0.37%, and the angles too.", "The r²SCAN+U gap changes by +9 meV when squeezed and by −8 meV when stretched, so dE/d ln V is −0.44 eV and dE/dP is 7.0 meV per GPa.", "The least direct gap changes by +8 meV when squeezed and by −7 meV when stretched, so its dE/d ln V is −0.38 eV and its dE/dP is 6.0 meV per GPa.", "The integral of the spin density's size, which is 1.14 μB per atom, changes by −0.04% when squeezed and by +0.04% when stretched, so d ln m/d ln V is 0.02.", "A slope of under 1 eV in the volume is within the method's error, so even its sign is unsure.", "The remaining notes are on the crystal's structure and ground state.", "The crystal lies 9 meV per atom above another structure of this formula, a measured one (COD 1535059) in space group P2_1/c too but with its atoms arranged differently."]}, "run_times": {"this_property": ["r²SCAN+U relaxation in a fixed cell, 9 runs (52 atoms, 64 k-points, spin-polarised): from 1.7 min (3 steps) to 3.2 min (5 steps) on 16 vCPUs (Intel Xeon), summing to 23 min.", "r²SCAN+U single point with band energies, 3 runs (52 atoms, 64 k-points, bands at 47 k-points, spin-polarised): 77 s to 1.8 min each on 16 vCPUs (Intel Xeon), summing to 4.5 min.", "Together these used 7.3 vCPU-hours."]}}